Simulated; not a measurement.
{"formula": "K2NaInBr6", "space_group": "P2_1/c", "property": "relaxed structure and formation energy", "method": {"name": "r²SCAN+rVV10", "program": "dft"}, "notes": ["A learned potential took the relaxation's first steps, and DFT finished it. No distortion of lower symmetry was looked for, except any that an order of spins or orbitals brings, so the crystal may be unstable against one.", "The hull is built from a list of measured and predicted phases of these elements, in the same method. Most of those were relaxed by a learned potential and then loosely by DFT, which in a few left the potential's cell as it was.", "A label such as Br1 counts that element's sites, in the structure's order.", "The formation energy is relative to bcc K, bcc Na, fcc In and solid Br₂.", "The gap of a halide in r²SCAN+rVV10 is typically 25 to 35% too narrow, by our tests."], "structure": {"cell": {"a": 7.347, "b": 7.845, "c": 12.915, "beta": 124.24}, "sites": [["K", "4e", 0.2196, 0.0862, 0.7513], ["Na", "2a", 0, 0, 0], ["In", "2d", 0.5, 0, 0.5], ["Br", "4e", 0.1482, 0.1812, 0.4504], ["Br", "4e", 0.2752, 0.7054, 0.4517], ["Br", "4e", 0.3621, 0.0186, 0.2594]], "relaxed_in": "r²SCAN+rVV10", "before_relaxation": {"source": "a calculated one from the Alexandria database", "space_group": "P2_1/c", "cell": {"a": 7.656, "b": 7.997, "c": 13.238, "beta": 124.64}, "sites": [["K", "4e", 0.2222, 0.076, 0.7477], ["Na", "2a", 0, 0, 0], ["In", "2d", 0.5, 0, 0.5], ["Br", "4e", 0.1617, 0.1872, 0.4503], ["Br", "4e", 0.2665, 0.7142, 0.4484], ["Br", "4e", 0.3641, 0.0242, 0.2611]]}}, "values": {"formation_energy_eV_per_atom": -1.576, "energy_above_hull_meV_per_atom": 0, "cohesive_energy_eV_per_atom": 3.03, "band_gap_eV": 3.19, "gap_is_direct": false, "least_direct_gap_eV": 3.24, "density_g_per_cm3": 3.75, "volume_Å3_per_atom": 30.77, "magnetic_order": "none", "dimensions_of_bonding": 3, "is_polar": false, "nearest_neighbours_Å": {"In–Br": 2.68, "Na–Br": 2.88, "K–Br": 3.25}, "neighbours": {"K": "8 Br at 3.25 to 3.69 Å [1 more Br at 4.28 Å]", "Na": "6 Br (2 at 2.88, 2 at 2.91 and 2 at 2.94 Å) [NaBr₆ octahedron]", "In": "6 Br (2 at 2.68, 2 at 2.69 and 2 at 2.70 Å) [InBr₆ octahedron]", "Br1": "1 In at 2.69 Å, 1 Na at 2.94 Å and 3 K (1 at 3.25, 1 at 3.43 and 1 at 3.69 Å)", "Br2": "1 In at 2.70 Å, 1 Na at 2.91 Å and 3 K (1 at 3.30, 1 at 3.47 and 1 at 3.65 Å)", "Br3": "1 In at 2.68 Å, 1 Na at 2.88 Å and 2 K at 3.26 Å"}, "lowest_mixture_of_other_formulas": [{"formula": "K3InBr6", "space_group": "P2_1/c", "share_of_atoms": 0.5, "formation_energy_eV_per_atom": -1.605, "structure_is_from": "Alexandria"}, {"formula": "KInBr4", "space_group": "Pnna", "share_of_atoms": 0.3, "formation_energy_eV_per_atom": -1.342, "structure_is_from": "the Materials Project"}, {"formula": "NaBr", "space_group": "Fm-3m", "share_of_atoms": 0.2, "formation_energy_eV_per_atom": -1.8, "structure_is_from": "the Materials Project"}], "energy_above_that_mixture_meV_per_atom": -11}, "notes_on_the_results": {"notes": ["Through its 6 Br, Na shares corners with 6 In. Through its 6 Br, In shares corners with 6 Na. That count leaves out K.", "An estimate puts this formula's other structure higher. It rests on a stored DFT result in the DFT code's r²SCAN, shifted by a fit to the scale of the DFT code's r²SCAN+rVV10. Only the shift depends on a structure that a learned potential relaxed.", "No moments survive from a start with parallel spins.", "The band gap is indirect, from the zone-boundary point k = (0.5, 0, 0) to Γ. The least direct gap lies at Γ. Here k is in the reciprocal axes of the conventional cell."], "on_the_method": {"known_error": "On compounds with a large volume per atom in our tests, it missed measured formation enthalpies by 0.06 eV per atom and volumes by 1.7% on average. Its competing phases and elements may have used any of our builds. Put on one zero, their energies agreed within 0.13 meV per atom in nine of ten, but about one magnetic run in fifty ended in another state."}}, "run_times": {"relaxation_and_ground_state": ["The learned potential PET-MAD, first guess at the structure, which DFT may not use (20 atoms): 11 s on 4 vCPUs (AMD EPYC).", "r²SCAN+rVV10 single point, 2 runs (20 atoms): 11 s (72 k-points) and 18 s (18 k-points, spin-polarised) on 16 vCPUs.", "r²SCAN+rVV10 relaxation (20 atoms, 18 k-points, 5 steps): 17 s on 16 vCPUs (Intel Xeon).", "r²SCAN+rVV10 single point with band energies, 2 runs (20 atoms, 18 k-points): 8 s (bands at 45 k-points) and 25 s (bands at 54 k-points) on 16 vCPUs.", "Together these used 22 vCPU-minutes."]}}